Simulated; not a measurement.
{"formula": "LiCm2HO3", "space_group": "Immm", "property": "relaxed structure and formation energy", "method": {"name": "r²SCAN", "program": "dft", "known_error": "On compounds of Pa to Cm in our tests, with or without rVV10, it missed over 50 measured formation enthalpies by 0.07 to 0.08 eV per atom and 147 volumes by 2.2% on average."}, "notes": ["DFT took every step of the relaxation. No distortion of lower symmetry was looked for, except any that an order of spins or orbitals brings, so the crystal may be unstable against one.", "The values with spin–orbit coupling rest on a further run, with no atom moved and the spins started along c. All the others leave it out. With Pa to Cm we haven't tested the coupling's effect on the formation energy against measurement, and it can differ much between functionals and between programs.", "The hull is built from a list of measured and predicted phases of these elements, in the same method. Most of those were relaxed by a learned potential and then loosely by DFT, which in a few left the potential's cell as it was.", "In our tests the cohesive energies of Th to Cm missed by up to 1 eV per atom.", "The density takes Cm's mass number as 247.", "A label such as O1 counts that element's sites, in the structure's order.", "Our list of phases has no other structure of this formula, so none was compared.", "Nearly all the compounds of Cm from which the hull is built are copies of like elements' compounds, so a missing competing phase is likelier than usual.", "Curium has no stable isotope, so this crystal is radioactive.", "The gap in r²SCAN is typically 20 to 30% too narrow, by our tests.", "With spin–orbit coupling a gap in r²SCAN is usually too narrow, so it needn't be nearer the real one than the gap without.", "r²SCAN can choose the wrong magnetic order, or give one to a crystal that really has none."], "values": {"formation_energy_eV_per_atom": -2.641, "energy_above_hull_meV_per_atom": 9, "cohesive_energy_eV_per_atom": 5.5, "band_gap_eV": 2.43, "gap_is_direct": false, "least_direct_gap_eV": 2.88, "density_g_per_cm3": 11.53, "volume_Å3_per_atom": 11.32, "magnetic_order": "antiferromagnetic", "kind_of_order_is_decided_in_this_method": true, "net_moment_μB_per_formula_unit": 0.0, "formation_energy_with_spin_orbit_eV_per_atom": -2.622, "band_gap_with_spin_orbit_eV": 2.25, "dimensions_of_bonding": 3, "is_polar": false, "nearest_neighbours_Å": {"Li–H": 1.73, "Li–O": 1.83, "Cm–O": 2.34}, "neighbours": {"Li": "2 H at 1.73 Å and 4 O (2 at 1.83 and 2 at 2.20 Å, the nearest two 180° apart) [LiH₂O₄ octahedron, uneven bonds]", "Cm": "7 O (1 at 2.34, 2 at 2.42 and 4 at 2.57 Å) and 2 H at 2.50 Å", "O1": "2 Li at 1.83 Å (180° apart) and 4 Cm at 2.42 Å", "O2": "1 Li at 2.20 Å and 5 Cm (1 at 2.34 and 4 at 2.57 Å)", "H": "2 Li at 1.73 Å (180° apart) and 4 Cm at 2.50 Å"}, "shortest_distances_of_other_pairs_Å": {"Li–Cm": 3.04, "Cm–Cm": 3.39, "Li–Li": 3.46}, "lowest_mixture_of_other_formulas": [{"formula": "LiCmO2", "space_group": "P2_1/c", "share_of_atoms": 0.571, "formation_energy_eV_per_atom": -2.938, "structure_is_by_analogy": true}, {"formula": "CmHO", "space_group": "F-43m", "share_of_atoms": 0.429, "formation_energy_eV_per_atom": -2.265, "structure_is_by_analogy": true}], "energy_above_that_mixture_meV_per_atom": 9}, "structure": {"cell": {"a": 3.463, "b": 3.664, "c": 12.486}, "sites": [["Li", "2a", 0, 0, 0], ["Cm", "4i", 0, 0, 0.3641], ["O", "2d", 0.5, 0, 0.5], ["O", "4i", 0, 0, 0.1764], ["H", "2b", 0, 0.5, 0.5]], "relaxed_in": "r²SCAN", "before_relaxation": {"source": "a calculated one, made by putting other elements into a structure from the Materials Project or the Crystallography Open Database, with its cell estimated from like compounds, by learned potentials and a fit to DFT's volumes", "space_group": "Immm", "cell": {"a": 3.452, "b": 3.649, "c": 12.521}, "sites": [["Li", "2a", 0, 0, 0], ["Cm", "4i", 0, 0, 0.364], ["O", "2d", 0.5, 0, 0.5], ["O", "4i", 0, 0, 0.1765], ["H", "2b", 0, 0.5, 0.5]]}}, "notes_on_the_results": {"notes": ["Through its 4 O and 2 H, Li shares faces with 8 Cm, and corners with 4 Li (Li–H/O–Li 180°) and 2 Cm. Through its 7 O and 2 H, Cm shares faces with 4 Li and 5 Cm, edges with 4 Cm, and corners with 1 Li and 8 Cm.", "The formation energy is relative to bcc Li, antiferromagnetic distorted double hcp Cm, O₂ molecules and H₂ molecules.", "The relaxed crystal is itself among the listed phases, one built by analogy with a form of LiNd₂O₃H.", "The band gap is indirect, from a point near k = (0, 0.46, 1) to a point near k = (0, 0, 0.6). The least direct gap lies at a point near k = (0, 0, 0.6). Here k is in the reciprocal axes of the conventional cell."]}, "run_times": {"relaxation_and_ground_state": ["r²SCAN single point, 17 runs (spin-polarised): from 6 s (7 atoms, 147 k-points) to 44 s (7 atoms, 480 k-points) on 4 vCPUs, summing to 3.5 min.", "r²SCAN single point (28 atoms, 72 k-points, spin-polarised, light settings): 21 s on 16 vCPUs (Intel Xeon).", "r²SCAN relaxation (7 atoms, 147 k-points, spin-polarised, 6 steps): 23 s on 4 vCPUs (AMD EPYC).", "r²SCAN relaxation (7 atoms, 480 k-points, spin-polarised, 7 steps): 32 s on 16 vCPUs (AMD EPYC).", "r²SCAN single point with band energies (7 atoms, 480 k-points, bands at 145 k-points, spin-polarised): 14 s on 16 vCPUs (AMD EPYC).", "r²SCAN single point with band energies, 2 runs (7 atoms, spin-polarised): 9 s (72 k-points, bands at 11 k-points) and 59 s (480 k-points, bands at 21 k-points) on 4 vCPUs.", "r²SCAN+SOC single point with band energies (7 atoms, 72 k-points, bands at 11 k-points): 25 s on 4 vCPUs (AMD EPYC).", "r²SCAN+SOC single point with band energies (7 atoms, 72 k-points, with a search for the band edges over many further k-points): 23 s on 16 vCPUs (AMD EPYC).", "Together these used 46 vCPU-minutes."]}}